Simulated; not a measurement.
{"property": "adsorption energy", "adsorbate": "N2", "adsorbate_name": "nitrogen", "adsorbate_formula": "N2", "surface": "TiN(111), with a full layer of O in the places of the next N", "series": ["Adsorption of light diatomic gases on TiN(111), with a full layer of O in the places of the next N, changing the molecule", "Adsorption of N2 on TiN(111), changing how the surface is ended"], "definition": "The energy of the slab with one adsorbate, less those of the relaxed clean slab and the free adsorbate, so that a negative one means binding. It has no zero-point, thermal or spin–orbit term.", "method": "Plane-wave PAW DFT, with a dipole correction and Gaussian smearing of 0.2 eV, extrapolated to none. r²SCAN+rVV10 relaxed the slabs at a cutoff of 570 eV with a shifted 2×2 mesh, and their energies are single points with a shifted 3×3 mesh. rev-vdW-DF2 and vdW-DF2 each relaxed the lowest structure and its references again, with no search of its own (so a looser form may be lower in it) and with the slab scaled to its own lattice, at 510 eV (570 for vdW-DF2). The free adsorbate is in a box, at Γ with 0.01 eV of smearing. The DFT code's cutoffs are the middle of a smooth edge, and its single points have its search for lower electronic states. The slab's runs have no spin.", "slab": "The slab was cut from the bulk crystal, with 7 atomic layers, of which 4 are Ti. The lowest 3 are held at the bulk's places. A held layer of O covers its back. Its cell has 48 Ti, 36 N and 24 O, and one adsorbate on one side, which is 1.08 per nm².", "search": "The learned potential PET-MAD with D3 and another learned potential proposed poses from 208 starts and 24 further moves. DFT took a few steps in 10 trials, and went on to relax 4. The search was for the whole molecule, and didn't look for its reactions, whose products may lie much lower. Starts were put in contact, so a barrier may lie between the gas and a structure here.", "known_errors": "This sort of face wasn't checked against measurements. On others r²SCAN+rVV10 mostly bound small adsorbates too strongly, with mean errors of 23% for atoms, radicals and CO on bare metals, 31% for other molecules there and 41% on bare conducting compounds. Against the RPA on its own structures, on Cu, Ru, Mo and TiN, r²SCAN+rVV10 bound molecules more strongly by 0.42 eV on average (44%, in 38 cases), and atoms and radicals by 0.45 eV (12%, in 17). rev-vdW-DF2 did so by 21% and 13%. In 70 random cases, two searches that were at least as thorough as this one differed by over 0.05 eV in five (by up to 1.2 eV, or about 50%), and in a sixth only one of them found a minimum with the molecule whole. So a lower structure is missed in a few per cent or more. In 25 cases, 1.3 to 2 times the area moved the energy by 0.02 eV on average (1%), and 0.19 at most. On ten metallic faces two more held layers moved CO's and O's energies by 0.06 eV on average (2%), and by 0.13 at most.", "notes": ["The full, ordered layer is an idealised ending."], "adsorption_energy_eV": {"r²SCAN+rVV10": -0.11, "rev-vdW-DF2": -0.1, "vdW-DF2": -0.12}, "agreement": "The 3 functionals agree on the sign. They span 0.02 eV, or 18% of r²SCAN+rVV10's value.", "in_r²SCAN+rVV10": {"geometry": {"about": "A bond here is a distance within 0.4 Å of the sum of two covalent radii, or 0.3 Å with H.", "binding": "No atom of it is within bonding distance of the surface, and it has no ordinary hydrogen bond.", "pair_that_comes_nearest_to_a_bond_ang": {"adsorbate N to surface Ti": 3.81}, "height_of_its_lowest_N_over_the_outermost_O_ang": 2.8, "its_most_changed_bonds_free_and_adsorbed_ang": {"N–N": [[1.092, 1.093]]}, "largest_move_in_the_slab_but_for_H_ang": {"Ti": 0.0}, "shortest_distance_to_its_periodic_images_ang": 9.27}, "parts_of_the_energy_eV": {"straining_the_slab": 0.0, "straining_the_adsorbate": 0.0, "joining_the_two_in_those_shapes": -0.11}, "rVV10's_term_within_the_whole_eV": -0.09, "bader_charges_e": {"net_on_the_adsorbate's_atoms": 0.0}, "dipole_of_the_free_adsorbate_debye": 0.0, "work_function_clean_and_covered_eV": [5.64, 5.63], "d_band_centre_of_the_clean_site_from_the_fermi_level_eV": {"Ti": 0.69}, "vibrations": {"about": "Harmonic and unscaled. The slab is fixed. Modes against the surface are rough, and those under 100 cm⁻¹ aren't listed.", "free_per_cm": [2430], "adsorbed_per_cm": [2425], "change_of_zero_point_energy_on_adsorption_eV": 0.01}, "structure": {"about": "In Å, from the slab's nearest atom, with z along the outward normal.", "cell_ang": [[10.347, 0.0, 0.0], [-5.174, 8.961, 0.0], [0.0, 0.0, 26.0]], "adsorbate": ["N 1.90 -0.09 2.94", "N 1.26 0.78 2.80"], "nearest_atoms_of_the_slab": ["O 0.00 0.00 0.00", "O 2.59 1.49 0.00", "O 2.59 -1.49 0.00", "O 0.00 2.99 0.00", "Ti 0.87 1.51 -0.93", "Ti 3.46 0.01 -0.93", "Ti 0.87 -1.48 -0.93", "O 5.17 0.00 0.00", "O 0.00 -2.99 0.00", "O -2.59 1.50 0.00"]}}, "as_the_other_functionals_relaxed_it": {"rev-vdW-DF2": {"lattice_longer_by_percent": 0.1, "distance_from_its_N_to_Ti_ang": 3.96}, "vdW-DF2": {"lattice_longer_by_percent": 2.5, "distance_from_its_N_to_Ti_ang": 3.9, "note": "Relaxed again without the adsorbate, its slab ended 0.02 eV below its first form in this functional, and its energies count from that lower one."}}, "orbital_levels_from_the_vacuum_eV": {"about": "An empty level within 1.2 eV of the vacuum is left out.", "r²SCAN+rVV10": {"free_adsorbate": {"highest_filled": -10.7, "lowest_empty": -1.54}}}, "runs_below": "They are those on the slab with its adsorbate, and any that ran out of memory. The references' had like inputs, and are left out with their warnings. The first steps were stopped after six on purpose, which the DFT code can call a failure.", "run_times": ["relaxations with a learned potential, and not DFT (110 atoms): 21 s on one shared H100.", "search for poses with the learned potential PET-MAD-S 1.6.0 and D3 (110 atoms): 610 s on 16 vCPUs (Intel Xeon).", "r²SCAN+rVV10 first steps from several poses in the DFT code, 3 runs (110 atoms): 299 to 946 s each on 8 vCPUs (AMD EPYC, Intel Xeon).", "r²SCAN+rVV10 relaxation, 2 runs (110 atoms): 76 to 84 s each on 8 vCPUs (AMD EPYC).", "r²SCAN+rVV10 forces at displaced structures, for vibrations, in the DFT code (110 atoms): 571 s on 8 vCPUs (AMD EPYC).", "r²SCAN+rVV10 single point, 4 runs (110 atoms): 365 to 1,120 s each on 8 vCPUs (AMD EPYC, Intel Xeon).", "rev-vdW-DF2 relaxation (110 atoms): 560 s on 8 vCPUs (Intel Xeon).", "rev-vdW-DF2 single point (110 atoms): 127 s on 8 vCPUs (AMD EPYC).", "vdW-DF2 relaxation (110 atoms): 770 s on 8 vCPUs (Intel Xeon).", "vdW-DF2 single point (110 atoms): 194 s on 8 vCPUs (Intel Xeon)."]}